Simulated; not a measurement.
{"formula": "C10H8Br2CdN2", "space_group": "Pban", "property": "band gap under pressure", "method": {"name": "r²SCAN+rVV10, from cells of slightly less and more volume with the shape and atoms relaxed, at 0 K", "program": "dft", "known_error": "In our tests of r²SCAN on nine mostly stiff crystals without moments, the gap's dE/d ln V was on average 1.0 eV from the measured one and its dE/dP 7 meV per GPa, though a soft crystal's error per GPa can be many times that."}, "notes": ["Its molecules, chains or layers are only weakly bound to one another, so the modulus, and any slope per GPa, is rough.", "The remaining notes are on the crystal's structure and ground state.", "The gap in r²SCAN+rVV10 is typically 20 to 30% too narrow, by our tests."], "structure": {"origin_choice": 2, "cell": {"a": 11.761, "b": 12.486, "c": 3.859}, "sites": [["N", "4g", 0.0502, 0.25, 0], ["H", "8m", 0.0421, 0.0906, 0.1342], ["H", "8m", 0.1682, 0.5829, 0.1413], ["Cd", "2a", 0.25, 0.25, 0], ["C", "4g", 0.6874, 0.25, 0], ["C", "8m", 0.0083, 0.6608, 0.0724], ["C", "8m", 0.1258, 0.6571, 0.0747], ["Br", "4j", 0.25, 0.09, 0.5]], "relaxed_in": "r²SCAN+rVV10", "starting_structure": "a measured one from the Crystallography Open Database"}, "values": {"gap_slope_with_pressure_meV_per_GPa": -158, "gap_slope_with_log_volume_eV": 2.76, "least_direct_gap_slope_with_log_volume_eV": 1.01, "hydrostatic_bulk_modulus_GPa": 17.4}, "ground_state": {"method": "r²SCAN+rVV10", "program": "dft", "energy_above_hull_meV_per_atom": 190, "band_gap_eV": 2.54, "magnetic_order": "none"}, "notes_on_the_results": {"notes": ["With 2% less and more volume (steps of 0.02 in ln V), and the shape and atoms relaxed, the pressure changes by +0.37 and −0.33 GPa, which is a bulk modulus of 17.4 GPa. Each 1% of volume changes a by 0.08%, b by 0.40% and c by 0.51%.", "The r²SCAN+rVV10 gap changes by −57 meV when squeezed and by +54 meV when stretched, so dE/d ln V is 2.76 eV and dE/dP is −158.4 meV per GPa.", "The least direct gap changes by −22 meV when squeezed and by +18 meV when stretched, so its dE/d ln V is 1.01 eV and its dE/dP is −58.1 meV per GPa."]}, "run_times": {"this_property": ["r²SCAN+rVV10 relaxation in a fixed cell, 8 runs (46 atoms, 84 k-points): from 13 s (2 steps) to 1.9 min (8 steps) on 16 vCPUs, summing to 5.0 min.", "r²SCAN+rVV10 single point with band energies, 3 runs (46 atoms, 20 k-points, bands at 16 k-points): 7 to 16 s each on 16 vCPUs, summing to 37 s.", "Together these used 89 vCPU-minutes."]}}